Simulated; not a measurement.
{"property": "adsorption energy", "adsorbate": "Br", "adsorbate_name": "bromine atom", "adsorbate_formula": "Br", "surface": "Ru(0001), with a quarter layer of O in hcp hollows (2×2)", "series": ["Adsorption of single atoms on Ru(0001), with a quarter layer of O in hcp hollows (2×2), changing the element", "Adsorption of Br on the metals, nitrides and oxides that meet in selective deposition, changing the surface", "Adsorption of Br on Ru(0001), changing how the surface is ended"], "definition": "The energy of the slab with one adsorbate, less those of the relaxed clean slab and the free adsorbate, so that a negative one means binding. It has no zero-point, thermal or spin–orbit term.", "method": "Plane-wave PAW DFT, with a dipole correction and Gaussian smearing of 0.2 eV, extrapolated to none. r²SCAN+rVV10 relaxed the slabs at a cutoff of 570 eV with a shifted 2×2 mesh, and their energies are single points with a shifted 3×3 mesh. rev-vdW-DF2, vdW-DF2 and RPBE each relaxed the lowest structure and its references again, with no search of its own (so a looser form may be lower in it) and with the slab scaled to its own lattice, at 510 eV (570 for vdW-DF2). The free adsorbate is in a box, at Γ with 0.01 eV of smearing. The DFT code's cutoffs are the middle of a smooth edge, and its single points have its search for lower electronic states. The slab's runs have no spin, and that with the adsorbate was tested for a magnetic state.", "slab": "The slab was cut from the bulk crystal, with 4 atomic layers. The lowest 2 are held at the bulk's places. Its cell has 64 Ru and 4 O, and one adsorbate on one side, which is 0.99 per nm².", "search": "The learned potential PET-MAD with D3 and another learned potential proposed poses from 128 starts and 8 further moves. DFT took a few steps in 4 trials, and went on to relax 3. The search didn't look for reactions with the surface or for sites beneath it, which may lie lower. Starts were put in contact, so a barrier may lie between the gas and a structure here.", "known_errors": "This sort of face wasn't checked against measurements. On others r²SCAN+rVV10 mostly bound small adsorbates too strongly, with mean errors of 23% for atoms, radicals and CO on bare metals, 31% for other molecules there and 41% on bare conducting compounds. Against the RPA on its own structures, on Cu, Ru, Mo and TiN, r²SCAN+rVV10 bound molecules more strongly by 0.42 eV on average (44%, in 38 cases), and atoms and radicals by 0.45 eV (12%, in 17). rev-vdW-DF2 did so by 21% and 13%. In 70 random cases, two searches that were at least as thorough as this one differed by over 0.05 eV in five (by up to 1.2 eV, or about 50%), and in a sixth only one of them found a minimum with the molecule whole. So a lower structure is missed in a few per cent or more. In 25 cases, 1.3 to 2 times the area moved the energy by 0.02 eV on average (1%), and 0.19 at most. On ten metallic faces two more held layers moved CO's and O's energies by 0.06 eV on average (2%), and by 0.13 at most.", "adsorption_energy_eV": {"r²SCAN+rVV10": -3.33, "rev-vdW-DF2": -3.17, "vdW-DF2": -2.57, "RPBE": -2.55}, "the_same_from_half_of_Br2_eV": {"r²SCAN+rVV10": -2.16, "rev-vdW-DF2": -1.93, "vdW-DF2": -1.52, "RPBE": -1.43}, "in_r²SCAN+rVV10": {"geometry": {"about": "A bond here is a distance within 0.4 Å of the sum of two covalent radii, or 0.3 Å with H.", "binding": "It is bonded to 3 Ru of the surface, in a hollow with no atom of the next layer beneath it.", "bonds_to_the_surface": {"adsorbate Br to surface Ru (which had 1 O among its neighbours)": {"ang": [2.6, 2.6, 2.61], "bond_index_ICOBI": [0.27, 0.27, 0.27]}}, "height_of_its_lowest_Br_over_the_outermost_O_ang": 1.01, "largest_move_in_the_slab_but_for_H_ang": {"O": 0.08}, "shortest_distance_to_its_periodic_images_ang": 10.79}, "parts_of_the_energy_eV": {"straining_the_slab": 0.12, "joining_the_two_in_those_shapes": -3.45}, "rVV10's_term_within_the_whole_eV": -0.26, "bader_charges_e": {"net_on_the_adsorbate's_atoms": -0.31, "at_its_closest_bonds_before_and_after": {"surface Ru (which had 1 O among its neighbours)": [0.24, 0.32]}}, "work_function_clean_and_covered_eV": [5.29, 5.11], "d_band_centre_of_the_clean_site_from_the_fermi_level_eV": {"Ru": -1.81}, "moments_muB": {"free_adsorbate": 1.0, "clean_slab": 0.0, "slab_with_the_adsorbate": 0.0, "of_which_on_the_adsorbate_by_hirshfeld": 0.0}, "vibrations": {"about": "Harmonic and unscaled. The slab is fixed but for atoms bonded to the adsorbate (unless 6.5 or more times as heavy as their partner), so some modes are partly the slab's. The zero-point change is with all of it fixed. The adsorbed list has only modes with over 12% of their kinetic energy on the adsorbate. Modes against the surface are rough, and those under 100 cm⁻¹ aren't listed.", "adsorbed_per_cm": [219], "change_of_zero_point_energy_on_adsorption_eV": 0.02}, "other_relaxed_structures": [{"binding": "It is bonded to 3 Ru of the surface, in a hollow with an atom of the next layer beneath it.", "closest_bonds": ["adsorbate Br to surface Ru, 2.58 Å", "adsorbate Br to surface Ru (which had 1 O among its neighbours), 2.62 Å"], "energy_from_the_same_zero_eV": -3.31}, {"binding": "It is bonded to 1 Ru of the surface.", "closest_bonds": ["adsorbate Br to surface Ru, 2.43 Å"], "energy_from_the_same_zero_eV": -3.16}], "structure": {"about": "In Å, from the slab's nearest atom, with z along the outward normal.", "cell_ang": [[10.788, 0.0, 0.0], [-5.394, 9.343, 0.0], [0.0, 0.0, 24.0]], "adsorbate": ["Br 0.01 1.51 2.12"], "nearest_atoms_of_the_slab": ["Ru 0.00 0.00 0.00", "Ru 1.31 2.27 0.00", "Ru -1.30 2.27 0.00", "O 0.01 -1.68 1.11", "O 2.77 3.10 1.11", "O -2.76 3.11 1.11", "Ru 2.72 -0.06 -0.11", "Ru -2.72 -0.06 -0.11", "Ru 0.00 4.65 -0.11", "Ru 1.33 0.75 -2.10"]}}, "as_the_other_functionals_relaxed_it": {"rev-vdW-DF2": {"lattice_longer_by_percent": 0.5, "bond_from_its_Br_to_Ru_ang": 2.61}, "vdW-DF2": {"lattice_longer_by_percent": 3.6, "bond_from_its_Br_to_Ru_ang": 2.74}, "RPBE": {"lattice_longer_by_percent": 1.4, "bond_from_its_Br_to_Ru_ang": 2.65}}, "orbital_levels_from_the_vacuum_eV": {"about": "An empty level within 1.2 eV of the vacuum is left out.", "r²SCAN+rVV10": {"free_adsorbate": {"highest_filled": -7.73, "lowest_empty": -6.78}}}, "runs_below": "They are those on the slab with its adsorbate, and any that ran out of memory. The references' had like inputs, and are left out with their warnings. The first steps were stopped after six on purpose, which the DFT code can call a failure.", "run_times": ["relaxations with a learned potential, and not DFT (69 atoms): 6 s on one shared H100.", "search for poses with the learned potential PET-MAD-S 1.6.0 and D3 (69 atoms): 286 s on 16 vCPUs (AMD EPYC).", "r²SCAN+rVV10 first steps from several poses in the DFT code (69 atoms): 645 s on 8 vCPUs (Intel Xeon).", "r²SCAN+rVV10 forces at displaced structures, for vibrations, in the DFT code (69 atoms): 1,431 s on 8 vCPUs (AMD EPYC).", "r²SCAN+rVV10 single point (69 atoms): 3,264 s on 16 vCPUs (Intel Xeon).", "r²SCAN+rVV10 single point, 2 runs (69 atoms): 274 to 331 s each on 8 vCPUs (AMD EPYC).", "rev-vdW-DF2 relaxation (69 atoms): 54 s on 8 vCPUs (AMD EPYC).", "rev-vdW-DF2 single point (69 atoms): 147 s on 8 vCPUs (Intel Xeon).", "vdW-DF2 relaxation (69 atoms): 189 s on 8 vCPUs (Intel Xeon).", "vdW-DF2 single point (69 atoms): 247 s on 8 vCPUs (Intel Xeon).", "RPBE relaxation (69 atoms): 47 s on 8 vCPUs (AMD EPYC).", "RPBE single point (69 atoms): 145 s on 8 vCPUs (Intel Xeon)."]}